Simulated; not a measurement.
{"formula": "Y4Ti3GeO14", "space_group": "R-3m", "property": "point defect", "of": {"defect": "Y vacancy", "site": ["Y", "3a", 0, 0, 0]}, "method": {"name": "DD-RSH-CAM supercell at one k-point, with the atoms held where r²SCAN left them after a search in PBEsol, and corrected for its size", "program": "VASP 6.6.1, with our DFT code for the band gap and the permittivities, and pydefect 0.10.1 for the correction"}, "notes": ["At a charge of −1 or above, the vacancy's holes can bond the anions around it in many ways. So further starting structures brought those anions together, or moved one towards the empty site. The most promising new structures, if any, were also relaxed in r²SCAN, and count where it finds them clearly lower. A still lower one isn't ruled out.", "Only the nearest neighbours are listed, so longer bonds may be left out.", "The remaining notes are on the crystal's structure and ground state.", "In a wide-gap oxide of Ti, V, Nb, Ta, Mo or W, the gap in r²SCAN is typically 0 to 15% below the measured edge of absorption, by our tests."], "caution": "Some of these results are doubtful; see the notes after them.", "structure": {"cell": {"a": 7.116, "c": 17.373}, "sites": [["Y", "3a", 0, 0, 0], ["Y", "9d", 0.5, 0, 0.5], ["Ti", "9e", 0.5, 0, 0], ["Ge", "3b", 0, 0, 0.5], ["O", "6c", 0, 0, 0.1255], ["O", "18h", 0.132, 0.868, 0.4435], ["O", "18h", 0.1362, 0.8638, 0.6949]], "relaxed_in": "r²SCAN", "starting_structure": "a guess, made by putting other elements into another crystal's structure, and relaxing or resizing it with learned potentials"}, "values": {"host_band_gap_eV": 5.7, "stable_charges": null, "transition_levels": [{"charges": "+3/0", "above_valence_band_eV": 1.41, "below_conduction_band_eV": 4.29}, {"charges": "0/-3", "above_valence_band_eV": null, "below_conduction_band_eV": null}]}, "ground_state": {"method": "r²SCAN", "program": "our DFT code", "energy_above_hull_meV_per_atom": 6, "magnetic_order": "none"}, "notes_on_the_results": {"notes": ["Charges from +3 to −3 were calculated, in a supercell of 88 atoms whose images lie 10.1 Å apart. There, at one mean-value k-point, away from Γ, VASP relaxed 41 defect structures with PBEsol, and then, with r²SCAN, the best at each charge that the defect held. A relaxation stops, often at its first step in the second functional, once it is predicted to gain under 4 meV more in the first or 8 meV in the second, and that gain is counted. One that runs out of steps may have up to 50 meV left. The size correction (after Kumagai and Oba) uses a static permittivity of 42 to 103 by axis. Of two sites it is on the one that is lowest at a charge of −3, by 0.38 eV in PBEsol. Its other charges were started only there, and on another site its levels may differ.", "VASP then ran DD-RSH-CAM on seven of the defect's structures and on the perfect cell, with the atoms held. Those are the states that were stable in r²SCAN or might become so, and the hybrid hasn't tested any other charge. The valence-band top is the perfect cell's highest level, moved by r²SCAN's step from its k-point to the true top, and the gap of 5.7 eV is DD-RSH-CAM's by our DFT code. DD-RSH-CAM's share of exact exchange falls from 100% at short range to 20% at long range, which is the inverse of the crystal's electronic permittivity, and is half way between at 0.3 Å. Where a band edge is made of d levels whose shell isn't full, DD-RSH-CAM's gap can be far too wide: by 1 to 3 eV in the monoxides from MnO to NiO (Liu et al., 2020, J. Phys.: Condens. Matter 32, 015502). In our tests it is 0.7 eV too wide in TiO₂, whose shell is empty, and in LiCoO₂, whose cobalt has no moment, it is 6.5 eV where HSE06 gives 4.2.", "The study in r²SCAN has these doubts. The closed shell at a charge of −1 came out unstable beside a stable open one, from whose structure it wasn't started. So a lower form or spin of it may have been missed, and its energy and levels aren't settled. The hybrid ran only on its structures, so a level beside a charge of −1 isn't settled here either.", "As the Fermi level rises through the gap, the defect's charge seems to go from +3 to 0, then −3. (+3/0) lies 1.41 eV above the valence-band top and 4.29 eV below the conduction-band bottom. It takes more than one electron at once (negative U), and there the charge +2 lies 0.40 eV higher and +1 lies 0.03 eV higher. (0/−3) isn't settled, and came out 1.68 eV above the valence-band top and 4.02 eV below the conduction-band bottom. It takes more than one electron at once (negative U), and there the charge −1 lies 0.48 eV higher and −2 lies 0.23 eV higher.", "Counting from the valence-band top, the study from r²SCAN's energies, in HSE06's gap of 4.5 eV, has (+3/+1) at 0.65 eV; (+1/0) at 0.80 eV; (0/−3) at 0.84 eV. That puts (+3/+1) 3.84 eV, (+1/0) 3.69 eV and (0/−3) 3.65 eV below HSE06's conduction-band bottom. Not all of that study's levels are settled.", "At a charge of −3, its 8 nearest O (at first 2.18 to 2.48 Å away) move by up to 0.3 Å outwards. At a charge of 0, with one unpaired electron and 67% of the atoms' spin on one O, one O atom nearby moves 1.4 Å, and then has 1 O at 1.35 Å. At a charge of +3, one O atom nearby moves 2.5 Å, into the empty site, and then has 2 O at 1.34 to 1.51 Å, while one other O atom moves 1.5 Å towards the site, and 4 atoms have between them formed 3 O–O bonds of 1.34 to 1.51 Å.", "At a charge of +1, DD-RSH-CAM leaves a force of 3.6 eV/Å, net of any in the perfect cell, on an atom of a localised state that misses being stable by 0.03 eV, so that state might gain up to some tenths of an eV by relaxing."], "on_the_method": {"known_error": "This sort of defect wasn't checked systematically, but donors' levels deeper than 0.1 eV were 0.4 eV from measured ones on average, and anion vacancies' 0.2 eV."}}, "run_times": {"this_property": ["Our DFT code, r²SCAN DFPT permittivity and Born charges with their ground state (22 atoms, 50 k-points, further k-points of its own for the field's response): 19 s on 16 vCPUs (AMD EPYC).", "Our DFT code, RPA@r²SCAN dielectric matrix at one q-point with its ground state (22 atoms, 4 k-points, 1,059 empty bands, 150 eV screening cutoff): 28 s on 16 vCPUs (Intel Xeon).", "Our DFT code, DD-RSH-CAM single point (22 atoms, 3×3×3 k-mesh): 41 s on 16 vCPUs (Intel Xeon).", "Our DFT code, DD-RSH-CAM's screened stand-in single point with band energies (22 atoms, 3×3×3 k-mesh, bands at 2 k-points): 32 s on 16 vCPUs (AMD EPYC).", "Our DFT code, r²SCAN single point (22 atoms, 50 k-points): 5 s on 4 vCPUs (AMD EPYC).", "Our DFT code, HSE06 single point with band energies (22 atoms, 3×3×3 k-mesh, bands at 2 k-points): 47 s on 16 vCPUs (AMD EPYC).", "Our DFT code, r²SCAN single point with band energies (22 atoms, 4×4×4 k-mesh, bands at 4 k-points): 7 s on 4 vCPUs (AMD EPYC).", "Our DFT code, r²SCAN DFPT Γ-point phonons, permittivity and Born charges with their ground state (22 atoms, 50 k-points, further k-points of its own for the field's response): 40 s on 16 vCPUs (AMD EPYC).", "pydefect, finite-size charge corrections, 57 runs: 2 to 6 s each on 4 vCPUs, summing to 2.2 min.", "Its runs, timed or not, include those on the perfect crystal, and the semilocal search for the defect's structures."]}}